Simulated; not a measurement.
{"formula": "NbFeSb", "space_group": "F-43m", "property": "point defect", "of": {"defect": "C on Sb's site"}, "method": {"name": "r²SCAN supercell at one k-point, searched from several starting structures in PBEsol, corrected for its size, and set against HSE06's band edges", "program": "VASP 6.6.1, with our DFT code for the band edges and the permittivity, and pydefect 0.10.1 for the correction", "known_error": "Twenty-four acceptors' levels were 0.26 eV from measured ones on average, and mostly too deep; formation energies were 0.5 eV off for Schottky and Frenkel pairs, nearly all in halides, and a like calculation of neutral oxygen vacancies was 0.8 eV off."}, "notes": ["Charges from +1 to −1 were calculated, in a supercell of 48 atoms whose images lie 10.3 Å apart. There, at one mean-value k-point, away from Γ, VASP relaxed eleven defect structures with PBEsol, and then, with r²SCAN, the best at each charge that the defect held. A relaxation stops, often at its first step in the second functional, once it is predicted to gain under 4 meV more in the first or 8 meV in the second, and that gain is counted. One that runs out of steps may have up to 50 meV left. The size correction (after Kumagai and Oba) uses a static permittivity of 41.", "This method has missed carriers that trap themselves on low-spin Co in its oxides, so it may miss one on Fe here, and a level near a band edge may in truth be deeper."], "caution": "Some of these results are doubtful; see the notes after them.", "values": {"host_band_gap_eV": 1.26, "stable_charges": [0, -1], "further_charges_may_be_stable": true, "transition_levels": [{"charges": "0/-1", "above_valence_band_eV": null, "below_conduction_band_eV": null}], "formation_energy_with_fermi_level_at_valence_band_top_eV": {"+1": 6.25, "0": null, "-1": 6.24}, "formation_energy_with_fermi_level_in_mid_gap_eV": 5.61, "growth_for_these_energies": {"favours_the_defect": "most", "chemical_potentials_from_elements_at_0_K_eV": {"C": -0.84, "Sb": -0.19}, "in_equilibrium_with": ["elemental Fe", "solid NbSb₂ from the Materials Project", "solid Nb₆C₅ from the Materials Project"]}, "unpaired_electrons": {"0": 1, "-1": 0}}, "structure": {"cell": {"a": 5.925}, "sites": [["Nb", "4a", 0, 0, 0], ["Fe", "4c", 0.25, 0.25, 0.25], ["Sb", "4b", 0.5, 0.5, 0.5]], "relaxed_in": "r²SCAN", "starting_structure": "a calculated one from the Materials Project"}, "ground_state": {"method": "r²SCAN", "program": "our DFT code", "energy_above_hull_meV_per_atom": 0, "magnetic_order": "none"}, "notes_on_the_results": {"notes": ["Aligned by the mean electrostatic potential, HSE06's valence-band top lies 0.39 eV below r²SCAN's, and its conduction-band bottom 0.14 eV above r²SCAN's, whose gap is 0.73 eV with the supercell's settings. These values leave out spin–orbit coupling, which hardly changes the ground state's gap. Unless it is said below, a deep level stays put while those edges move, so its depth changes by that edge's shift.", "It isn't clear whether one of its orbitals shifts with a band edge from r²SCAN to HSE06, which leaves its acceptor level (between 0.13 and 0.51 eV above the valence-band top) unsettled.", "At a charge of −1, it has 3 Fe at 2.25 to 2.30 Å and 6 Nb at 2.59 to 3.08 Å, where Sb had 4 Fe at 2.57 Å and 6 Nb at 2.96 Å (of which 1 Fe is now 3.03 Å away), and lies 0.4 Å off the site. At a charge of 0, with one unpaired electron and 59% of the atoms' spin on three Fe, it has 3 Fe at 2.17 to 2.26 Å and 3 Nb at 2.55 Å, where Sb had 4 Fe at 2.57 Å and 6 Nb at 2.96 Å (of which 3 Nb are now 3.19 to 3.27 Å away and 1 Fe is now 3.21 Å away), and lies 0.6 Å off the site.", "At a charge of 0 the defect can capture an electron from the conduction-band bottom, which frees 0.75 eV. Its luminescence isn't settled, since its level (0/−1) turns on whether one of its orbitals moves with a band edge, which is in doubt, so these numbers are only for information. The atoms then move, by 1.5 amu^½ Å in mass-weighted distance, and give 0.15 eV to phonons, so the emission peaks at 0.60 eV. Of that relaxation, 0.04 eV is the correction for the cell's size, mostly for the ions' polarisation beyond it. The motion and its forces are only those within the cell. By the forces that set off that motion, the phonons' mean energy is 24 meV, and so the Huang–Rhys factor is 6.3. That makes the band 0.14 eV wide at half its height in the cold, and 0.22 eV at 300 K. The two states' parabolas cross 0.58 eV up, which is the classical barrier to capture without light. Any error in HSE06's gap passes into these energies.", "These numbers aren't settled, and are only for information. With the Fermi level at the valence-band top, the formation energy came out at 5.72 eV at a charge of 0. Counted from the valence-band top, the runs put the level (0/−1) at 0.52 eV.", "At a charge of +1, where it isn't stable, the last carriers may be the band's own, which only so small a cell holds near the defect. Only the nearest neighbours are listed, so longer bonds may be left out. HSE06 may make the gap of a non-magnetic compound of Fe far too wide, as it does pyrite's by over 1 eV, so levels may lie nearer one edge or both than is given. The edges' error also passes into the formation energies of charged states, and of those with a shallow or localised carrier.", "The remaining notes are on the crystal's structure and ground state.", "Without spin–orbit coupling, a narrow gap in r²SCAN of a compound of Sb, Te, Hg or Tl can be too wide as well as too narrow."]}, "run_times": {"this_property": ["Our DFT code, r²SCAN single point (3 atoms, 6×6×6 k-mesh): 4 s on 4 vCPUs (AMD EPYC).", "Our DFT code, HSE06 single point with band energies (3 atoms, 7×7×7 k-mesh, bands at 4 k-points): 35 s on 16 vCPUs (AMD EPYC).", "Our DFT code, r²SCAN single point with band energies (3 atoms, 7×7×7 k-mesh, bands at 4 k-points): 4 s on 4 vCPUs (AMD EPYC).", "Our DFT code, r²SCAN DFPT Γ-point phonons, permittivity and Born charges with their ground state (3 atoms, 432 k-points, further k-points of its own for the field's response): 15 s on 4 vCPUs (AMD EPYC).", "pydefect, finite-size charge corrections, 10 runs: 2 s each on 4 vCPUs (AMD EPYC), summing to 20 s.", "Its runs, timed or not, include those on the perfect crystal, and any on an element, but not those behind its hull of competing phases."]}}